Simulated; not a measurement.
{"formula": "Zn5Ga3", "space_group": "Cmmm", "property": "Bader charges", "method": {"name": "r²SCAN, with Bader's analysis of the density", "program": "our DFT code", "known_error": "In our tests on over 100 crystals, our DFT code's and VASP's mean charges of an element differed by 0.01 e in the median, and by about 0.3 e at most, in perchlorates, where our DFT code's match a calculation with all the electrons."}, "notes": ["A Bader charge is not an oxidation state: in a salt it's usually smaller, and in an alloy it also counts how the atoms share the space.", "Our own script averages the atoms' charges, and gives any maximum of the density on a bond between two like atoms of a non-metal or metalloid to those atoms.", "Electrons between the atoms, as in an electride, count as an atom's unless the density has a maximum there."], "values": {"mean_charges_e": {"Zn": 0.05, "Ga": -0.09}, "mean_basin_volumes_Å3": {"Zn": 14.7, "Ga": 16.7}}, "structure": {"cell": {"a": 7.922, "b": 7.889, "c": 3.946}, "sites": [["Zn", "2a", 0, 0, 0], ["Zn", "4e", 0.25, 0.25, 0], ["Zn", "4h", 0.2466, 0, 0.5], ["Ga", "2b", 0.5, 0, 0], ["Ga", "4j", 0, 0.2458, 0.5]], "relaxed_in": "r²SCAN", "starting_structure": "a calculated one from the Alexandria database"}, "ground_state": {"method": "r²SCAN", "program": "our DFT code", "energy_above_hull_meV_per_atom": 79, "magnetic_order": "none"}, "run_times": {"this_property": ["Our DFT code, r²SCAN single point with Bader charges (8 atoms, 700 k-points): 26 s on 4 vCPUs (AMD EPYC)."]}}